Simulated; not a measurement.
{"formula": "InBi2", "space_group": "I4/mmm", "property": "plasma frequency and Fermi velocity", "method": {"name": "r²SCAN+rVV10", "program": "The DFT code and BoltzTraP2 26.3.1", "known_error": "In our tests on 28 metals, its plasma frequencies missed the measured ones by 13% in the median and were mostly too high, most of all in the magnets Fe and FeSn, at 1.7 and 2.6 times the measured."}, "notes": ["BoltzTraP2 interpolated the bands from 210 irreducible k-points. The sums over the Fermi surface are at 300 K, without spin–orbit coupling. The plasma frequency is Drude's, unscreened. All electrons are taken to have one mean free path λ, which isn't calculated. Correlations that make electrons heavier are left out."], "caution": "The crystal's structure or ground state is in some doubt; see the notes after the results.", "values": {"plasma_frequency_eV": 6.83, "rms_fermi_velocity_1e5_m_per_s": 11.4, "resistivity_times_mean_free_path_1e-16_ohm_m2": 12.5, "lowest_plasma_frequency_eV": 3.76, "highest_plasma_frequency_eV": 7.93, "resistivity_times_mean_free_path_along_best_axis_1e-16_ohm_m2": 9.42, "resistivity_times_mean_free_path_along_worst_axis_1e-16_ohm_m2": 36.1}, "structure": {"cell": {"a": 3.996, "c": 11.394}, "sites": [["In", "2a", 0, 0, 0], ["Bi", "4e", 0, 0, 0.3637]], "relaxed_in": "r²SCAN+rVV10", "starting_structure": "a calculated one from the Alexandria database"}, "ground_state": {"method": "r²SCAN+rVV10", "program": "dft", "energy_above_hull_meV_per_atom": 136, "magnetic_order": "none"}, "notes_on_the_results": {"notes": ["The plasma frequency is 7.93 eV in the ab plane and 3.76 along c, with a root mean square of 6.83. On their own k-mesh, these sums have 0.41 states per eV and atom at the Fermi level.", "The resistivity times λ is 9.42 × 10⁻¹⁶ Ω m² in the ab plane and 36.1 along c, with a harmonic mean of 12.5.", "The remaining notes are on the crystal's structure and ground state.", "The crystal's relaxation moved far from the starting structure.", "Another structure of this formula, one built by analogy with a form of TlBi₂, in space group P6/mmm, lies 35 meV per atom below the crystal."]}, "run_times": {"this_property": ["r²SCAN+rVV10 single point with band energies, 3 runs (3 atoms, 512 k-points): from 9 s (bands at 87 k-points) to 17 s (bands at 320 k-points) on 4 vCPUs (Intel Xeon), summing to 39 s.", "BoltzTraP2, band interpolation and Boltzmann transport, 2 runs (3 atoms, 4 bands): 17 s (87 irreducible k-points) and 17 s (210 irreducible k-points) on 4 vCPUs (AMD EPYC).", "Together these used 4.9 vCPU-minutes."]}}